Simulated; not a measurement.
{"formula": "LiBa5GaN3F5", "space_group": "Pnma", "property": "effective masses", "method": {"name": "r²SCAN without spin–orbit coupling or phonons, as the bare bands' conductivity masses, averaged over each edge's carriers at 300 K", "program": "The DFT code and BoltzTraP2 26.3.1", "known_error": "In our tests against HSE06 with spin–orbit coupling, r²SCAN's mean masses were 8% off for the electrons of 12 semiconductors and 13% off for the holes of nine, which were mostly too light."}, "notes": ["A carrier's mass is the harmonic mean over directions.", "The distance to the next band is the least at one k-point, among the states within 0.1 eV of the edge.", "The remaining notes are on the crystal's structure and ground state.", "The gap in r²SCAN is typically 20 to 30% too narrow, by our tests."], "structure": {"cell": {"a": 15.386, "b": 5.701, "c": 12.192}, "sites": [["Li", "4c", 0.0486, 0.25, 0.0955], ["Ba", "4c", 0.0106, 0.25, 0.3779], ["Ba", "4c", 0.0637, 0.25, 0.8176], ["Ba", "4c", 0.245, 0.25, 0.2217], ["Ba", "4c", 0.3354, 0.25, 0.8672], ["Ba", "4c", 0.3443, 0.25, 0.5301], ["Ga", "4c", 0.1414, 0.25, 0.5758], ["N", "4c", 0.0205, 0.25, 0.6013], ["N", "4c", 0.1853, 0.25, 0.4282], ["N", "4c", 0.2185, 0.25, 0.6978], ["F", "4a", 0, 0, 0], ["F", "4c", 0.1735, 0.25, 0.0095], ["F", "4c", 0.4065, 0.25, 0.3141], ["F", "8d", 0.089, 0.0127, 0.1993]], "relaxed_in": "r²SCAN", "starting_structure": "a calculated one from the Materials Project"}, "values": {"electron_mass_mₑ": 2.3, "electron_masses_by_direction_mₑ": {"along b": 1.2, "along a": 3.2, "along c": 4.7}, "electron_density_of_states_mass_mₑ": 3.8, "effective_density_of_conduction_states_at_300_K_per_cm3": 1.9e+20, "conduction_bottom_at": "Γ", "distance_to_the_next_conduction_band_eV": 0.0, "hole_mass_mₑ": 1.9, "hole_masses_by_direction_mₑ": {"along b": 0.7, "along a": 8.6, "along c": 16}, "hole_density_of_states_mass_mₑ": 2.9, "effective_density_of_valence_states_at_300_K_per_cm3": 1.2e+20, "valence_top_at": "Γ", "distance_to_the_next_valence_band_eV": 0.0}, "ground_state": {"method": "r²SCAN", "program": "dft", "energy_above_hull_meV_per_atom": 0, "magnetic_order": "none"}, "run_times": {"this_property": ["r²SCAN single point with band energies, 6 runs (60 atoms, 8 k-points): from 19 s (bands at 18 k-points) to 4.9 min (bands at 320 k-points) on 16 vCPUs, summing to 12 min.", "BoltzTraP2, band interpolation and Boltzmann transport (60 atoms, 18 bands, 405 irreducible k-points): 7 s on 4 vCPUs (AMD EPYC).", "Together these used 3.1 vCPU-hours."]}}